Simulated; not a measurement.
{"formula": "Mn2HfSe6", "space_group": "C2/m", "property": "orbital make-up of the electronic states", "method": {"name": "r²SCAN+rVV10, with Löwdin's projections of the states", "program": "our DFT code", "known_error": "In our tests on 61 crystals, our DFT code and VASP agreed within 0.05 eV on a centre and 1 point on a share nine times in ten, but another choice of orbitals often changes a share by 10 to 60% of itself, and typically moves a centre by 0.1 eV, or by 0.3 for an early metal's d and 0.7 for a metal's p."}, "notes": ["Our DFT code projects the states on free atoms' orbitals, made orthogonal by Löwdin's method, and our own script averages over energy, so counts and shares are approximate.", "A shell's centre is the mean energy of the middle 80% of its filled states, over all its element's atoms, and its marks are the means around their 10% and 90% points. Its count includes its share of the bonds, so a formally empty shell has one too.", "Energies are from the valence-band top, and states are counted down to −12 eV, or −17 for Hf 5d and Se 4p. A shell may have gaps between its marks, so its centre is a mean and needn't be a level. Weight in a distant band can pull a mark far out, and the centre too.", "The shares of the highest filled and the lowest empty state are means over any states that are degenerate with them. Those within 0.3 eV can differ, since a flatter band nearby can outweigh that state.", "The rest of the states lies in shells that aren't named, such as most elements' outer s, or in no orbital, as between the atoms. Most metals' empty p shells aren't projected on, so their neighbours' counts and shares take in part of that weight.", "These states are calculated without spin–orbit coupling, which would split Hf 5d and Se 4p, and could mix or swap the make-up of the band edges.", "The remaining notes are on the crystal's structure and ground state.", "r²SCAN+rVV10 can choose the wrong magnetic order, or give one to a crystal that really has none."], "caution": "The crystal's structure or ground state is in some doubt; see the notes after the results.", "structure": {"cell": {"a": 13.764, "b": 3.631, "c": 8.472, "beta": 106.5}, "sites": [["Mn", "4i", 0.332, 0, 0.6701], ["Hf", "2a", 0, 0, 0], ["Se", "4i", 0.1503, 0, 0.521], ["Se", "4i", 0.1987, 0, 0.1457], ["Se", "4i", 0.478, 0, 0.2144]], "relaxed_in": "r²SCAN+rVV10", "starting_structure": "a calculated one from the Alexandria database"}, "values": {"filled_shells": {"Mn 3d": {"electrons_per_atom": 5.3, "centre_eV": -3.79, "lower_mark_eV": -5.1, "upper_mark_eV": -2.3}, "Hf 5d": {"electrons_per_atom": 2.7, "centre_eV": null, "lower_mark_eV": null, "upper_mark_eV": -1.8}, "Se 4p": {"electrons_per_atom": 4.5, "centre_eV": -3.19, "lower_mark_eV": -5.2, "upper_mark_eV": -1.2}}, "shares_within_0.3_eV_of_the_valence_band_top_percent": {"Se 4p": 94, "Mn 3d": 3, "Hf 5d": 1, "the rest": 2}, "shares_within_0.3_eV_of_the_conduction_band_bottom_percent": {"Se 4p": 56, "Mn 3d": 32, "Hf 5d": 8, "the rest": 4}, "shares_of_the_highest_filled_state_percent": {"Se 4p": 97, "Mn 3d": 1, "the rest": 2}, "shares_of_the_lowest_empty_state_percent": {"Se 4p": 59, "Mn 3d": 33, "Hf 5d": 4, "the rest": 5}}, "ground_state": {"method": "r²SCAN+rVV10", "program": "our DFT code", "energy_above_hull_meV_per_atom": 26, "magnetic_order": "antiferromagnetic"}, "notes_on_the_results": {"notes": ["Part of Hf 5d lies far down, among the s bands, which pull its lower mark down to −11.6 eV, and can pull its centre too, which comes out at −4.03 eV, so neither is given as a value.", "The remaining notes are on the crystal's structure and ground state.", "The ground state's band edges weren't searched for again with spin–orbit coupling, so its gap with that may be too wide.", "Calculated moments can open a gap as narrow as this crystal's in one that is really a metal, as r²SCAN's do in TaSe₂, though a real gap may also be wider."]}, "run_times": {"this_property": ["Our DFT code, r²SCAN+rVV10 single point with density of states (18 atoms, 8×8×8 k-mesh, 16×16×16 k-mesh for the density of states, spin-polarised): 17 min on 16 vCPUs (AMD EPYC)."]}}